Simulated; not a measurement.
{"material": "amorphous Al₇₆La₁₆Ti₈ oxide", "nominal_atomic_percent": {"Al": 29.92, "La": 6.3, "O": 60.63, "Ti": 3.15}, "how_its_cells_were_made": "The learned potential PET-MAD-S 1.6 cooled 6 melts of about 100 atoms (starting temperature 2700 to 3400 K) at 58 to 74 K/ps, with its pressure corrected to DFT's, to 45% of their starting temperature, and then to 300 K in a few ps. VASP, in r²SCAN+rVV10 without spin, then relaxed each glass's atoms and volume at 0 K. Springs kept the hot anions from pairing. So fast a quench leaves more disorder than a real glass has, and the composition may really crystallise or unmix.", "cells": 6, "density": {"method": "The volume that VASP's r²SCAN+rVV10 gave after the learned potential's quench.", "known_error": "It was 4% from the measured density (root mean square) in 45 oxide glasses and dense films.", "g_per_cm3": 3.91}, "thermal_conductivity": {"method": "Calculated by the harmonic theory of Allen and Feldman, in r²SCAN+rVV10 without spin, by our plane-wave PAW DFT code. That relaxed each cell's atoms again at its volume, to 0.003 eV/Å, and found its force constants by perturbation theory, at 500 eV and Γ. They were interpolated to 4×4×4 wavevectors, with the long-ranged forces of the Born charges. A mode's diffusivity sums its couplings to the others by the heat flux, and we gave that sum's delta function a Gaussian's standard deviation of 1.3 to 1.4 meV, which is four spacings of the lower half of the modes. The modes have Bose–Einstein statistics, and the structure is frozen at every temperature. Anharmonicity, the long free paths of sound waves, any electrons' heat and a film's interfaces are left out.", "known_error": "It usually reads low, and it failed its check on films. For about 55 bulk oxide glasses at room temperature, it gave a median 0.8 of the measured value, and 0.65 to 1.1 for eight in ten. About a quarter of those were measured as diffusivities, which we multiplied by our own heat capacities. For 19 oxide and nitride films the median was 0.8 too, but that range was 0.5 to 1.6, and it predicted the changes between one laboratory's films no better than assuming none. In–Zn and In–Ga–Zn oxides read 0.45 to 0.75, and no oxide of Hf or Zr could be checked. Other temperatures are nearly unchecked, and the cold values can be much lower still, as Si₃N₄'s was at 100 K.", "numerical_tests": "In tests on three to fourteen oxide cells each, other k-points, a higher cutoff or HSE06 moved the value at 300 K by under 2%. Twice the atoms moved Al₂O₃'s by 2%, and SiO₂'s by −1 ± 8%. VASP's force constants, with our own sum, agreed within 3% in two cells.", "at_300_k_w_per_m_k": 1.14, "its_standard_error_over_the_cells": 0.01, "by_cell_at_300_k_w_per_m_k": {"1": 1.13, "2": 1.1, "3": 1.17, "4": 1.15, "5": 1.12, "6": 1.17}, "thermal_diffusivity_at_300_k_mm2_per_s": 0.481, "by_temperature_w_per_m_k": {"100 K": 0.458, "150 K": 0.708, "200 K": 0.898, "250 K": 1.04, "300 K": 1.14, "400 K": 1.27, "500 K": 1.35, "600 K": 1.39}}, "minimum_thermal_conductivity": {"method": "Cahill and Pohl's formula, for comparison, with the speeds of sound from Voigt's averages of VASP's r²SCAN+rVV10 elastic constants. For those a learned potential proposed how the ions follow a strain.", "known_error": "For about 75 oxides and nitrides, the value at 300 K was a median 1.0 times the measured one, and 0.7 to 1.6 for eight in ten. Such cells' Young's moduli average about a fifth under the measured ones, so the speeds are probably a tenth low.", "longitudinal_and_transverse_speeds_km_per_s": [6.51, 3.5], "at_300_k_w_per_m_k": 1.2, "at_high_temperature_w_per_m_k": 1.4}, "thermodynamics": {"method": "Our harmonic sums over the same r²SCAN+rVV10 modes of our DFT code, at constant volume.", "known_error": "They weren't checked against measurements. They leave out anharmonicity, expansion, the glass transition and the configurational entropy.", "heat_capacity_j_per_g_k": {"100 K": 0.202, "150 K": 0.334, "200 K": 0.446, "250 K": 0.536, "300 K": 0.607, "400 K": 0.702, "500 K": 0.76, "600 K": 0.796}, "vibrational_entropy_at_300_k_j_per_k_and_mole_of_atoms": 15.4, "zero_point_energy_mev_per_atom": 83.6}, "vibrations": {"method": "Our sums over the same harmonic r²SCAN+rVV10 modes and Allen–Feldman diffusivities of our DFT code, with the cells pooled. A participation ratio is 1 where all atoms share a mode's energy equally.", "known_error": "They weren't checked against measurements. In four cells of various glasses, VASP's wavenumbers agreed within about 5 cm⁻¹ (root mean square). So small a cell describes the lowest band poorly, and overstates a localised mode's participation ratio.", "columns": ["per cent of the modes", "their mean diffusivity in mm²/s", "per cent of the conductivity at 300 K", "their mean participation ratio at Γ", "per cent of the infrared intensity at Γ, by the Born charges of every cell"], "by_wavenumber_per_cm": {"0 to 100": [5.0, 0.72, 11.0, 0.12, 1.1], "100 to 200": [12.6, 0.56, 20.7, 0.38, 3.7], "200 to 300": [15.2, 0.554, 22.9, 0.48, 7.0], "300 to 400": [14.6, 0.504, 18.0, 0.49, 11.7], "400 to 500": [12.3, 0.438, 11.4, 0.44, 13.8], "500 to 600": [11.0, 0.366, 7.2, 0.39, 16.0], "600 to 700": [10.0, 0.301, 4.4, 0.34, 17.3], "700 to 800": [8.5, 0.246, 2.4, 0.24, 15.1], "800 to 900": [7.5, 0.234, 1.6, 0.2, 10.9], "900 to 1000": [2.9, 0.188, 0.4, 0.09, 3.2], "1000 to 1100": [0.2, 0.027, 0.0, 0.02, 0.3]}}, "dielectric_response": {"method": "Perturbation theory in r²SCAN+rVV10 by our DFT code, on a shifted 2×2×2 mesh, with the ions' part from the harmonic modes at Γ. One soft mode can dominate that part in a cell, so these are medians over every cell.", "known_error": "These weren't themselves checked against measurements. In 356 oxide cells both constants were a median 2% above those of a method in VASP, whose static constant erred by about 25% against measured oxides. That one was 1.6 to 1.8 times too high for five of nine films with much La or Zr, and only 0.4 to 0.6 of the four highest measured constants, those of Nb₂O₅, SrTa₂O₆, LaLuO₃ and a bismuth borate.", "electronic_dielectric_constant": 3.26, "static_dielectric_constant": 12.7, "mean_born_charges_e": {"Al": 2.8, "La": 4.02, "O": -2.02, "Ti": 4.21}}, "run_times": ["r²SCAN+rVV10 relaxation, perturbation theory with a field and Allen–Feldman sums in our DFT code, 6 runs (99 to 102 atoms): 358 to 406 s each on 16 vCPUs (AMD EPYC)."]}